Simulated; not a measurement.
{"formula": "CuIn3P2Te2", "space_group": "P-4m2", "property": "Seebeck coefficient against doping and temperature", "of": {"carriers": "holes"}, "method": {"name": "Boltzmann equation at a constant relaxation time, on r²SCAN's bands with spin–orbit coupling and without rVV10", "program": "The DFT code and BoltzTraP2 26.3.1", "known_error": "In our tests on 18 doped crystals with gaps under 1 eV in r²SCAN, it missed 76 measured coefficients by 24 μV/K in the median, and nine in ten by under 100. Our checks add no k-points between the lines that a note describes, so a value can occasionally be off by several times what they show, above all where many bands cross near an edge, as in a supercell."}, "notes": ["The undoped values hang on the gap, and the coefficient above all on the assumption that electrons and holes have the same relaxation time. At 300 K they hold only for a perfect crystal, since a real one's defects can outnumber so few carriers.", "Each mass is that of one parabolic band with as many holes and the same conductivity or Seebeck coefficient. Those are of the holes alone, and count the undoped crystal's own among them.", "While one sign of carrier conducts, the coefficient depends on how the relaxation time changes with energy, and not on its length. The second set of values has scattering in proportion to the density of states, which in doped crystals missed measurements by more, nearly always falling short, and sometimes had the wrong sign.", "Doping only moves the Fermi level in the static crystal's bands, which is crude at 10²¹ per cm³. Phonon drag and polarons are left out, and whether the crystal can be so doped or so heated isn't calculated.", "The remaining notes are on the crystal's structure and ground state.", "The ground state's two gaps alone don't show whether spin–orbit coupling has inverted the bands.", "r²SCAN+rVV10 puts Cu's and Ag's filled d levels too high, so such a compound's gap is typically 0.6 to 1.1 eV too narrow, and can close.", "With spin–orbit coupling a gap in r²SCAN+rVV10 is usually too narrow, unless the bands are inverted, so it needn't be nearer the real one than the gap without."], "caution": "Some of these results are doubtful; see the notes after them.", "values": {"net_doping_per_cm3": [1e+18, 1e+19, 1e+20, 1e+21], "seebeck_coefficient_microvolt_per_K": {"300 K": [366, 208, 119, 52], "600 K": [-40, 337, 213, 92], "900 K": [-113, 116, 269, 120]}, "seebeck_coefficient_with_scattering_by_density_of_states_microvolt_per_K": {"300 K": [210, 74, 17, 33], "600 K": [-218, -123, 54, 55], "900 K": [-126, -179, -54, 70]}, "seebeck_coefficient_by_axis_microvolt_per_K": {"a": {"300 K": [363, 207, 125, 53], "600 K": [14, 352, 221, 93], "900 K": [-74, 177, 278, 121]}, "c": {"300 K": [387, 214, 78, 20], "600 K": [-198, 231, 133, 49], "900 K": [-209, -142, 163, 103]}}, "conductivity_over_relaxation_time_1e18_per_ohm_m_s": {"300 K": [0.075, 0.62, 4.2, 31], "600 K": [0.19, 0.46, 3.8, 31], "900 K": [0.9, 0.73, 3.5, 30]}, "conductivity_over_relaxation_time_by_axis_1e18_per_ohm_m_s": {"a": {"300 K": [0.098, 0.79, 5.4, 46], "600 K": [0.21, 0.6, 5.1, 45], "900 K": [0.96, 0.89, 4.8, 43]}, "c": {"300 K": [0.03, 0.27, 1.7, 2.2], "600 K": [0.14, 0.17, 1.1, 2.7], "900 K": [0.77, 0.42, 0.79, 3.0]}}, "undoped_seebeck_coefficient_microvolt_per_K": {"300 K": -283, "600 K": -164, "900 K": -130}, "undoped_seebeck_coefficient_with_scattering_by_density_of_states_microvolt_per_K": {"300 K": -365, "600 K": -178, "900 K": -118}, "undoped_seebeck_coefficient_by_axis_microvolt_per_K": {"a": {"300 K": -249, "600 K": -136, "900 K": -98}, "c": {"300 K": -372, "600 K": -231, "900 K": -208}}, "undoped_conductivity_over_relaxation_time_1e18_per_ohm_m_s": {"300 K": 0.011, "600 K": 0.27, "900 K": 0.97}, "undoped_conductivity_over_relaxation_time_by_axis_1e18_per_ohm_m_s": {"a": {"300 K": 0.012, "600 K": 0.28, "900 K": 1.0}, "c": {"300 K": 0.0091, "600 K": 0.23, "900 K": 0.85}}, "undoped_carriers_of_each_sign_per_cm3": {"300 K": 2e+16, "600 K": 6.9e+17, "900 K": 3.5e+18}, "fermi_level_below_the_valence_band_top_eV": {"300 K": [-0.04, 0.03, 0.12, 0.31], "600 K": [-0.16, -0.05, 0.08, 0.3], "900 K": [-0.24, -0.16, 0.02, 0.28]}, "conductivity_mass_in_electron_masses": {"300 K": [0.38, 0.45, 0.67, 0.91], "600 K": [0.63, 0.65, 0.75, 0.92], "900 K": [0.77, 0.78, 0.82, 0.95]}, "seebeck_mass_in_electron_masses": {"300 K": [0.38, 0.48, 0.96, 1.8], "600 K": [0.86, 0.9, 1.2, 1.6], "900 K": [1.2, 1.2, 1.3, 1.5]}, "highest_power_factor_over_relaxation_time_1e10_W_per_m_K2_s": {"300 K": 8.7, "600 K": 27, "900 K": 44}, "doping_at_that_power_factor_per_cm3": {"300 K": 8e+20, "600 K": 7e+20, "900 K": 7e+20}, "seebeck_coefficient_at_that_power_factor_microvolt_per_K": {"300 K": 60, "600 K": 110, "900 K": 140}, "with_a_coefficient_of_at_least_100_microvolt_per_K": {"highest_power_factor_over_relaxation_time_1e10_W_per_m_K2_s": {"300 K": 6.8}, "doping_at_that_power_factor_per_cm3": {"300 K": 2e+20}, "seebeck_coefficient_at_that_power_factor_microvolt_per_K": {"300 K": 100}}, "gap_of_these_bands_eV": 0.21}, "structure": {"cell": {"a": 4.262, "c": 12.137}, "sites": [["Cu", "1a", 0, 0, 0], ["In", "1d", 0, 0, 0.5], ["In", "2f", 0.5, 0.5, 0.2639], ["P", "2g", 0, 0.5, 0.3817], ["Te", "2g", 0, 0.5, 0.8845]], "relaxed_in": "r²SCAN+rVV10", "starting_structure": "a calculated one, made by putting other elements into a structure from the Materials Project or the Crystallography Open Database and relaxing it with the learned potential PET-OMat"}, "ground_state": {"method": "r²SCAN+rVV10", "program": "dft", "energy_above_hull_meV_per_atom": 12, "magnetic_order": "none"}, "notes_on_the_results": {"notes": ["The undoped crystal's own electrons and holes change the coefficient by 10 μV/K or more up to 10¹⁹ per cm³ at 600 K and up to 10¹⁹ at 900 K, and the second set's often at heavier doping and lower temperature too. Those values, of which some even have their sign reversed, hang on the gap, and on giving electrons and holes the same relaxation time. r²SCAN usually makes a gap too narrow. HSE06 gives these bands a gap of 0.66 eV.", "The bands have a gap of 0.21 eV, against a gap of 0.32 eV without spin–orbit coupling.", "The sums count the calculated bands' states within 1.2 eV of the band edges, with BoltzTraP2's limit on the Fermi function's argument (fd._FD_XMAX) set to 60. For the second set, our script finds the mean squared velocity at each energy in bins of 0.005 meV, on up to eight randomly shifted k-meshes.", "BoltzTraP2 interpolated the bands from 348 k-points that symmetry leaves distinct, and misses further points near the edges by about 1 meV. The crystal's lattice planes lie up to 12.1 Å apart, so each k-point near a band edge was put on a line of 12 across the zone, at right angles to those planes. As a check, the sums were repeated with lines of half as many, and with a Fourier series that is smoother from one line to the next, and on a coarser mesh of the interpolated bands, each time with other random shifts. That changes the given tables of Seebeck coefficients and conductivities by 3% or less, with a coefficient's size taken as at least 86 μV/K and at most 500.", "The values without an axis are for grains of all orientations side by side. It can conduct under 5% as well along c as it does at best, so the coefficient there is of little use, and a few carriers of the other sign can set it.", "The highest power factor is sought among the dopings of 10¹⁷ to 10²¹ per cm³ that give the coefficient the carriers' own sign, and leave the Fermi level within 0.5 eV of the gap. At 300 K its coefficient is under 100 μV/K in size, so the carriers' own conduction of heat would leave a poor thermoelectric."]}, "run_times": {"this_property": ["r²SCAN single point, 2 runs (8 atoms): 10 s (50 k-points) and 14 s (243 k-points) on 4 vCPUs (AMD EPYC).", "r²SCAN single point with band energies, 3 runs (8 atoms, 100 k-points): from 11 s (bands at 3 k-points) to 25 s (bands at 78 k-points) on 4 vCPUs (AMD EPYC), summing to 48 s.", "r²SCAN+SOC single point with band energies, 4 runs (8 atoms, 100 k-points): from 16 s (bands at 17 k-points) to 40 s (bands at 98 k-points) on 16 vCPUs (AMD EPYC), summing to 1.9 min.", "r²SCAN+SOC single point with band energies (8 atoms, 100 k-points, bands at 175 k-points): 4.9 min on 4 vCPUs (Intel Xeon).", "BoltzTraP2, band interpolation and Boltzmann transport, 4 runs (8 atoms, 12 bands): from 30 s to 63 s (both of those: 348 irreducible k-points) on 4 vCPUs (AMD EPYC), summing to 3.1 min.", "Together these used 67 vCPU-minutes."]}}